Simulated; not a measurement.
{"formula": "Sr2RhTiO6", "space_group": "Fm-3m", "property": "Bader charges", "method": {"name": "r²SCAN, with Bader's analysis of the density", "program": "our DFT code", "known_error": "In our tests on over 100 crystals, our DFT code's and VASP's mean charges of an element differed by 0.01 e in the median, and by about 0.3 e at most, in perchlorates, where our DFT code's match a calculation with all the electrons."}, "notes": ["A Bader charge is not an oxidation state: in a salt it's usually smaller, and in an alloy it also counts how the atoms share the space.", "Our own script averages the atoms' charges, and gives any maximum of the density on a bond between two like atoms of a non-metal or metalloid to those atoms.", "Electrons between the atoms, as in an electride, count as an atom's unless the density has a maximum there.", "The remaining notes are on the crystal's structure and ground state.", "Without a U, r²SCAN can turn an insulating oxide or halide with moments into a metal.", "r²SCAN can give a metal moments that are too large, or that the real one lacks, and can choose the wrong order."], "caution": "The crystal's structure or ground state is in some doubt; see the notes after the results.", "structure": {"cell": {"a": 7.82}, "sites": [["Sr", "8c", 0.25, 0.25, 0.25], ["Rh", "4a", 0, 0, 0], ["Ti", "4b", 0.5, 0.5, 0.5], ["O", "24e", 0.2521, 0, 0]], "relaxed_in": "r²SCAN", "starting_structure": "a calculated one from the Alexandria database"}, "values": {"mean_charges_e": {"Sr": 1.64, "Rh": 1.66, "Ti": 2.3, "O": -1.21}, "mean_basin_volumes_Å3": {"Sr": 15.5, "Rh": 10.2, "Ti": 6.7, "O": 11.9}}, "ground_state": {"method": "r²SCAN", "program": "our DFT code", "energy_above_hull_meV_per_atom": 0, "magnetic_order": "ferromagnetic"}, "notes_on_the_results": {"notes": ["The remaining notes are on the crystal's structure and ground state.", "The Rh ions lie on a symmetry axis and, by a rough count from the net moment, may have their d level partly filled. Uniform strains that split it led to no clearly lower state, but no run started from a Jahn–Teller distortion that alternates from ion to ion. So r²SCAN could have missed a gap that needs such a distortion, or an order of the orbitals or charges.", "The ground state leaves out spin–orbit coupling, which is strong on Rh, and can change or remove the moments, and with them the order and any gap."]}, "run_times": {"this_property": ["Our DFT code, r²SCAN single point with Bader charges (10 atoms, 1,024 k-points, spin-polarised): 24 s on 4 vCPUs (AMD EPYC)."]}}